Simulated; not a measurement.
{"formula": "C6O2F4", "space_group": "P2_1/c", "property": "electric field gradients and quadrupole couplings", "method": {"name": "r²SCAN+rVV10", "program": "dft", "known_error": "In our tests on 74 crystals, 83 quadrupole couplings of various elements lay typically 10% from the measured ones, and within 25% four times in five, though small ones can be far off."}, "notes": ["The gradients are for atoms at rest. Vzz is the tensor's principal value of largest size. A coupling is the size of eQVzz/h, for the isotope's tabulated quadrupole moment Q (Stone, IAEA, INDC(NDS)-0833, 2021). A site's number counts its element's sites in the structure's order."], "caution": "Some of these results are doubtful; see the notes after them.", "structure": {"cell": {"a": 6.542, "b": 5.161, "c": 8.63, "beta": 109.07}, "sites": [["C", "4e", 0.0569, 0.2234, 0.1048], ["C", "4e", 0.1696, 0.6681, 0.494], ["C", "4e", 0.2228, 0.0386, 0.0931], ["O", "4e", 0.1041, 0.0833, 0.6901], ["F", "4e", 0.3139, 0.6664, 0.9768], ["F", "4e", 0.4237, 0.0916, 0.1819]], "relaxed_in": "r²SCAN+rVV10", "starting_structure": "a measured one from the Crystallography Open Database"}, "values": {"sites": {"C1": {"Vzz_1e21_V_per_m2": 3.83, "asymmetry": 0.06}, "C2": {"Vzz_1e21_V_per_m2": 3.59, "asymmetry": 0.93}, "C3": {"Vzz_1e21_V_per_m2": 3.6, "asymmetry": 0.83}, "O": {"Vzz_1e21_V_per_m2": -18.6, "asymmetry": 0.29, "Vzz_axis": "at 89° to its shortest bond (to C)", "isotope": "17O", "quadrupole_coupling_size_MHz": 11.5, "highest_NQR_line_MHz": 3.39}, "F1": {"Vzz_1e21_V_per_m2": 28.2, "asymmetry": 0.2}, "F2": {"Vzz_1e21_V_per_m2": 28.5, "asymmetry": 0.21}}}, "ground_state": {"method": "r²SCAN+rVV10", "program": "dft", "energy_above_hull_meV_per_atom": 407, "magnetic_order": "none"}, "notes_on_the_results": {"notes": ["By Löwdin's projections, O's p orbital along the axis of Vzz holds 1.85 electrons, and the two across it 1.42 each on average. These counts move charge from anions to cations, so they compare only between sites with like neighbours, and to about 0.03 electron. In our tests such counts followed large changes of a gradient, but not always those of about 10%.", "Where the asymmetry is near 1, Vzz's sign and axis say little.", "The remaining notes are on the crystal's structure and ground state.", "Its volume ends 6% smaller than in the measured structure from which it began. The calculation leaves out thermal and zero-point expansion.", "In our tests on crystals of molecules, so narrow a gap in r²SCAN+rVV10 was typically 25 to 40% narrower than HSE06's, which may itself be too narrow."]}, "run_times": {"this_property": ["r²SCAN+rVV10 single point with electric field gradients (24 atoms, 144 k-points): 10 s on 16 vCPUs (AMD EPYC).", "r²SCAN+rVV10 single point (24 atoms, 144 k-points): 9 s on 16 vCPUs (AMD EPYC).", "Together these used 5.1 vCPU-minutes."]}}